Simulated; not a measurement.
{"subject": "Diffusion of one Nb adatom at a B step (with a triangular microfacet) of Ag(111)", "series": ["Adatoms at a B step (with a triangular microfacet) of Ag(111), in which the adatom changes", "Nb adatoms at a B step (with a triangular microfacet) of metals' close-packed faces, in which the substrate's metal changes"], "substrate": "The cell has Ag₉₆ and one adatom, in 11.53 × 13.52 Å at 90°, and is 25.5 Å high. It was cut from the fcc crystal (a = 4.077 Å in r²SCAN+rVV10), with close-packed rows along x, and its lowest 48 atoms are held. The slab is the vicinal (3 3 2) face, whose straight steps have no kinks and lie only five or six rows apart. The clean slab was relaxed in each semilocal method, also from one random shake, which found nothing lower by over 0.02 eV. No other reconstruction was tried, whatever the real face does.", "method": {"r²SCAN+rVV10": "Plane-wave PAW in the DFT code, with a cutoff of 450 eV (the middle of a smooth one), 3 × 3 k-points centred on Γ, Gaussian smearing of 0.15 eV extrapolated to zero, and a dipole correction. Spin is collinear, with a free moment. Each site and saddle is converged to 0.03 eV/Å on DFT's own forces, and each saddle's DFT curvature along its path is negative or nearly zero, unless a doubt says otherwise. Forces had an SCF tolerance of 1e-6 eV an atom, which is looser than the default. Each energy had the default, and the program's search for lower electronic states. Its search took in a site that another search had found, and that proved lower in this method.", "PBEsol": "Converged in the same way at its own lattice constant (-0.6%), with a cutoff of 420 eV. r²SCAN+rVV10's points didn't give its barriers, so it had a search of its own, from those paths.", "RPBE": "Converged in the same way at its own lattice constant (+3.3%), with a cutoff of 420 eV. r²SCAN+rVV10's points didn't give its barriers, so it had a search of its own, from those paths.", "search": "The learned potential PET-MAD-S v1.6.0 and then PET-OMat-S v1.0.0, corrected to this case's 52 r²SCAN+rVV10 points, proposed the structures. From 19 unlike places it found 6 sites and traced 5 paths between sites, and 1 exchange with one surface atom, of which DFT followed the lowest if it came within about 0.6 eV of the hops. Every energy here is DFT's, but which sites a saddle joins, and the stability of each point in other directions, rest on that corrected potential.", "left_out": "The energies have no zero-point or thermal part, and no spin–orbit coupling. The cell is neutral, and the surface has no defects but those named."}, "known_errors": ["Against 5 measured barriers along steps, r²SCAN+rVV10's median error is 35% (0.27 eV), and against 10 measured Ehrlich–Schwoebel barriers it is 0.15 eV (120% of their mean size), with 0.68 eV the worst. PBEsol's are 39% and 136%, and RPBE's 30% and 98%. Always guessing the median measured value would err by 18% and 0.05 eV (44%), so both miss our marks. It was noticed afterwards that one measured descent probably counts from a trap at the step's brink. Counted so, r²SCAN+rVV10's median error falls to 0.10 eV (85%), which still misses. Real steps have kinks, at which descent can be easier. On flat faces, mostly of metals, r²SCAN+rVV10's barriers have a median error of 26% against 87 measurements, which misses our mark of 20%.", "Against 26 measured adsorption energies of metal atoms, nearly all on metals, r²SCAN+rVV10's median error is 26% (0.53 eV; always guessing the measured median gives 15%), and it binds too strongly in 21. That misses our mark of 10%.", "A harder search from other starts, begun on another potential, was made for 7 random cases of this sort (1 slower one had not ended, and may do worse). It changed none of 27 barriers by over 0.03 eV, and 1 more had a value in only one of the searches. Rearranged structures are only met by chance, and it met one over 0.1 eV below the usual search's lowest in none of those cases.", "In 4 random cases at steps, one more layer with a finer k-mesh and more vacuum changed barriers by a mean of 0.02 eV (4% of their mean size) and at most 0.05 eV, and adsorption energies by a mean of 0.01 eV (1% or less of their mean size) and at most 0.01 eV. It changed one case's Ehrlich–Schwoebel barriers by more, from +0.09 to -0.06 eV by a hop, and from -0.07 to -0.16 by exchange. Wider terraces weren't tried. "], "meanings": "An adsorption energy is from the clean slab and the free atom, and is negative where the atom binds. The terrace's hop runs along the step, between the first and second rows behind the edge's own. A barrier for descending counts from the lowest site at the brink, or from the terrace's if the brink has none. An Ehrlich–Schwoebel barrier is the descent's saddle less that of the terrace's hop. In an exchange the adatom takes the place of an atom of the edge, and pushes it out to the step's foot. Exchange on the terrace and along the foot isn't covered, though on some (100) faces it is the terrace's easier move.", "doubts": ["Some of these results are doubtful; see the notes after them."], "energies_eV": {"barrier for hopping on the terrace": {"PBEsol": 0.041, "RPBE": 0.038}, "barrier for hopping along the step's foot": {"r²SCAN+rVV10": 0.255, "PBEsol": 0.299, "RPBE": 0.241}, "barrier for descending by a hop": {"r²SCAN+rVV10": 0.666, "PBEsol": 0.774, "RPBE": 0.636}, "Ehrlich–Schwoebel barrier, by a hop": {"r²SCAN+rVV10": 0.651, "PBEsol": 0.738, "RPBE": 0.577}, "barrier for descending by exchange": {"r²SCAN+rVV10": 0.007, "PBEsol": 0.003, "RPBE": 0.001}, "Ehrlich–Schwoebel barrier, by exchange": {"r²SCAN+rVV10": -0.008, "PBEsol": -0.033, "RPBE": -0.058}, "energy at the step's foot, from the terrace": {"PBEsol": -0.974, "RPBE": -0.71}, "adsorption energy at the step's foot": {"r²SCAN+rVV10": -3.522, "PBEsol": -4.188, "RPBE": -2.99}, "adsorption energy in the rearranged structure": {"r²SCAN+rVV10": -4.041}}, "not_found": ["The barrier for hopping on the terrace isn't given in r²SCAN+rVV10, as its search lost a lower site.", "The energy at the step's foot from the terrace isn't given in r²SCAN+rVV10, as its search lost a lower site."], "agreement_between_methods": ["The barrier for hopping along the step's foot spans 0.058 eV among these 3 methods, or 22% of their mean size.", "The adsorption energy at the step's foot spans 1.198 eV among these 3 methods, or 34% of their mean size.", "Of descent by a hop and descent by exchange, descent by exchange is lower in r²SCAN+rVV10, PBEsol and RPBE.", "They agree on the sign of each energy that more than one of them gives."], "rates_per_second": {"about": "At 25, 100, 250 and 400 °C, for crossing one copy of that saddle from the site that its barrier counts from, by transition-state theory with no tunnelling or recrossing. Every method takes r²SCAN+rVV10's prefactors, which treat the adatom alone, on a held slab, as a quantum harmonic oscillator. The prefactors haven't been checked against measurements, and an error of 0.1 eV in a barrier changes a rate 49-fold at 25 °C and 5.6-fold at 400 °C.", "hopping on the terrace": {"prefactor": "1.4e12, 1.4e12, 1.4e12, 1.4e12 (from vibrations of 1.6, 2.1 and 4.1 THz at the site, and 2.4 and 4.1 THz across the saddle)", "note": "The barrier is under 3 kT from 25 °C in PBEsol and RPBE. The motion is then no longer by separate hops, and the rate is only a scale.", "PBEsol": "2.8e11, 3.9e11, 5.6e11, 6.9e11", "RPBE": "3.2e11, 4.3e11, 6.0e11, 7.3e11", "fastest_over_slowest": "1.1, 1.1, 1.1, 1.1"}, "hopping along the step's foot": {"prefactor": "1.7e12, 1.7e12, 1.7e12, 1.7e12 (from vibrations of 2.0, 3.3 and 3.7 THz at the site, and 3.6 and 4.1 THz across the saddle)", "r²SCAN+rVV10": "8.3e7, 6.1e8, 5.9e9, 2.1e10", "PBEsol": "1.5e7, 1.6e8, 2.2e9, 9.8e9", "RPBE": "1.4e8, 9.5e8, 8.1e9, 2.7e10", "fastest_over_slowest": "9.6, 6.1, 3.6, 2.7"}, "descending by a hop": {"prefactor": "1.8e12, 1.8e12, 1.8e12, 1.8e12 (from vibrations of 1.9, 2.1 and 4.0 THz at the site, and 2.4 and 3.7 THz across the saddle)", "r²SCAN+rVV10": "9.8e0, 1.8e3, 6.8e5, 1.8e7", "PBEsol": "1.5e-1, 6.3e1, 6.2e4, 2.8e6", "RPBE": "3.2e1, 4.6e3, 1.3e6, 3.1e7", "fastest_over_slowest": "2.2e2, 73, 21, 11"}, "descending by exchange": {"prefactor": "1.4e12, 1.4e12, 1.4e12, 1.4e12 (assumed to be that for hopping on the terrace, so these rates may be tenfold off or more)", "note": "The barrier is under 3 kT from 25 °C in r²SCAN+rVV10, PBEsol and RPBE. The motion is then no longer by separate hops, and the rate is only a scale.", "r²SCAN+rVV10": "1.1e12, 1.1e12, 1.2e12, 1.2e12", "PBEsol": "1.2e12, 1.3e12, 1.3e12, 1.3e12", "RPBE": "1.4e12, 1.4e12, 1.4e12, 1.4e12", "fastest_over_slowest": "1.3, 1.2, 1.1, 1.1"}}, "sites_and_saddles_in_r²SCAN+rVV10": {"terrace site": {"nearest_neighbours_A": "2 Ag at 2.75, 1 Ag at 2.81", "distance_beyond_the_edge's_row_A": -3.09, "height_over_the_edge's_row_A": 2.21, "most_displaced_atom_of_the_slab": "Ag, by 0.13 Å", "adatom's_Bader_charge_e": 0.57, "adatom's_Hirshfeld_moment_muB": 3.37, "cell's_moment_muB": 3.37, "change_in_the_work_function_eV": -0.45, "atoms_around_the_adatom_A": "Nb 0.00 0.00 0.00; Ag 1.53 1.03 -2.04; Ag -1.53 1.03 -2.04; Ag 0.00 -1.45 -2.41; Ag 0.00 3.32 -1.57; Ag 2.86 -1.43 -2.35; Ag -2.87 -1.43 -2.36"}, "saddle on the terrace, whose barrier isn't given": {"nearest_neighbours_A": "1 Ag at 2.71, 1 Ag at 2.72, 1 Ag at 2.97", "distance_beyond_the_edge's_row_A": -3.57, "height_over_the_edge's_row_A": 2.2, "most_displaced_atom_of_the_slab": "Ag, by 0.17 Å", "adatom's_Bader_charge_e": 0.57, "adatom's_Hirshfeld_moment_muB": 3.39, "cell's_moment_muB": 3.45, "change_in_the_work_function_eV": -0.45, "adatom's_rough_share_of_the_motion_along_the_path": 0.87, "atoms_around_the_adatom_A": "Nb 0.00 0.00 0.00; Ag -0.55 -1.04 -2.44; Ag 1.03 1.58 -1.97; Ag -1.89 1.42 -1.79; Ag 2.31 -0.94 -2.17; Ag -0.49 3.88 -1.53; Ag -3.38 -0.97 -2.29"}, "site at the brink": {"nearest_neighbours_A": "1 Ag at 2.75, 1 Ag at 2.76, 1 Ag at 2.77", "distance_beyond_the_edge's_row_A": -1.5, "height_over_the_edge's_row_A": 2.17, "most_displaced_atom_of_the_slab": "Ag, by 0.14 Å", "adatom's_Bader_charge_e": 0.57, "adatom's_Hirshfeld_moment_muB": 3.35, "cell's_moment_muB": 3.27, "change_in_the_work_function_eV": -0.45, "atoms_around_the_adatom_A": "Nb 0.00 0.00 0.00; Ag 0.00 2.00 -1.89; Ag -1.48 -0.61 -2.25; Ag 1.49 -0.61 -2.25; Ag -2.83 1.81 -1.81; Ag 2.83 1.81 -1.81; Ag 0.00 -2.99 -2.59"}, "saddle of the descent by a hop": {"energy_over_the_terrace_site_eV": 0.659, "nearest_neighbours_A": "2 Ag at 2.71", "distance_beyond_the_edge's_row_A": 1.07, "height_over_the_edge's_row_A": 1.92, "most_displaced_atom_of_the_slab": "Ag, by 0.10 Å", "adatom's_Bader_charge_e": 0.48, "adatom's_Hirshfeld_moment_muB": 3.74, "cell's_moment_muB": 3.8, "change_in_the_work_function_eV": -0.43, "adatom's_rough_share_of_the_motion_along_the_path": 0.96, "atoms_around_the_adatom_A": "Nb 0.00 0.00 0.00; Ag -1.54 -0.73 -2.11; Ag 1.54 -0.73 -2.11; Ag 0.00 -3.10 -2.38; Ag 0.00 0.65 -4.07; Ag 4.34 -0.71 -2.07; Ag -4.34 -0.71 -2.07"}, "saddle of the descent by exchange": {"energy_over_the_terrace_site_eV": -0.001, "nearest_neighbours_A": "1 Ag at 2.70, 1 Ag at 2.73, 1 Ag at 2.85", "distance_beyond_the_edge's_row_A": -1.15, "height_over_the_edge's_row_A": 2.01, "most_displaced_atom_of_the_slab": "Ag, by 0.51 Å", "adatom's_Bader_charge_e": 0.6, "adatom's_Hirshfeld_moment_muB": 3.24, "cell's_moment_muB": 3.18, "change_in_the_work_function_eV": -0.39, "adatom's_rough_share_of_the_motion_along_the_path": 0.28, "atoms_around_the_adatom_A": "Nb 0.00 0.00 0.00; Ag -0.37 1.99 -1.79; Ag 1.20 -1.06 -2.21; Ag -1.70 -0.94 -2.08; Ag 2.41 1.40 -1.68; Ag -3.13 1.46 -1.74"}, "site at the step's foot": {"nearest_neighbours_A": "1 Ag at 2.80, 1 Ag at 2.84, 1 Ag at 2.85, 2 Ag at 2.89", "distance_beyond_the_edge's_row_A": 2.51, "height_over_the_edge's_row_A": -0.02, "most_displaced_atom_of_the_slab": "Ag, by 0.14 Å", "adatom's_Bader_charge_e": 0.69, "adatom's_Hirshfeld_moment_muB": 3.04, "cell's_moment_muB": 3.45, "change_in_the_work_function_eV": -0.16, "atoms_around_the_adatom_A": "Nb 0.00 0.00 0.00; Ag 0.00 -1.16 -2.55; Ag 1.46 1.35 -2.04; Ag -1.46 1.35 -2.04; Ag 1.43 -2.48 -0.38; Ag -1.44 -2.48 -0.38; Ag 2.87 -1.09 -2.40; Ag -2.88 -1.09 -2.40; Ag 0.00 3.73 -1.57"}, "saddle along the step's foot": {"energy_over_the_terrace_site_eV": -0.616, "nearest_neighbours_A": "1 Ag at 2.68, 1 Ag at 2.69, 2 Ag at 2.97", "distance_beyond_the_edge's_row_A": 2.45, "height_over_the_edge's_row_A": -0.02, "most_displaced_atom_of_the_slab": "Ag, by 0.27 Å", "adatom's_Bader_charge_e": 0.68, "adatom's_Hirshfeld_moment_muB": 3.05, "cell's_moment_muB": 3.31, "change_in_the_work_function_eV": -0.16, "adatom's_rough_share_of_the_motion_along_the_path": 0.89, "atoms_around_the_adatom_A": "Nb 0.00 0.00 0.00; Ag 0.00 1.51 -2.21; Ag 0.00 -2.67 -0.33; Ag 1.41 -1.05 -2.39; Ag -1.41 -1.05 -2.39; Ag 2.84 1.35 -1.94; Ag 2.81 -2.38 -0.36; Ag -2.85 1.35 -1.94; Ag -2.82 -2.38 -0.36"}, "rearranged structure": {"energy_over_the_terrace_site_eV": -1.39, "nearest_neighbours_A": "2 Ag at 2.86, 1 Ag at 2.88, 3 Ag at 2.90, 2 Ag at 2.91", "distance_beyond_the_edge's_row_A": 0.1, "height_over_the_edge's_row_A": 0.06, "most_displaced_atom_of_the_slab": "Ag, by 2.95 Å, with its neighbours 1 Ag at 2.76, 1 Ag at 2.79, 1 Ag at 2.81, 1 Ag at 2.84, 1 Nb at 2.88 Å", "adatom's_Bader_charge_e": 0.88, "adatom's_Hirshfeld_moment_muB": 2.48, "cell's_moment_muB": 3.06, "change_in_the_work_function_eV": -0.04, "atoms_around_the_adatom_A": "Nb 0.00 0.00 0.00; Ag 1.45 1.28 -2.11; Ag -0.01 -1.22 -2.59; Ag -1.58 2.38 0.34; Ag 2.90 -0.08 -0.07; Ag -1.45 1.25 -2.18; Ag -1.44 -2.49 -0.40; Ag 1.43 -2.51 -0.39; Ag -2.91 -0.07 -0.01; Ag -0.01 3.70 -1.61; Ag 2.86 -1.23 -2.60; Ag -2.89 -1.23 -2.59"}}, "clean_surface": {"work_function_eV": {"r²SCAN+rVV10": 4.37, "PBEsol": 4.46, "RPBE": 4.12}}, "free_atom": {"moment_muB": {"r²SCAN+rVV10": 5.0, "PBEsol": 5.0, "RPBE": 5.0}, "has_fractional_occupations_in": ["PBEsol"]}, "notes_on_the_results": {"doubts": ["The search in r²SCAN+rVV10 ended with a site or path that DFT hadn't converged and that might change a barrier.", "The search met a structure in which the atom has gone beneath the surface, or displaced or reacted with its atoms, and which is 0.52 eV lower in r²SCAN+rVV10, 0.66 eV lower in PBEsol and 0.67 eV lower in RPBE. So any barriers are those of a metastable adatom. In r²SCAN+rVV10 that structure is the exchange's end."]}, "run_times": ["r²SCAN+rVV10 relaxation of a bulk metal in the DFT code (1 atoms): 8 s on 8 vCPUs (AMD EPYC).", "r²SCAN+rVV10 relaxation of a clean slab (96 atoms): 615 s on 16 vCPUs (AMD EPYC).", "search for sites and paths on the learned potential PET-MAD-S v1.6.0 (97 atoms): 494 s on 8 vCPUs (Intel Xeon).", "r²SCAN+rVV10 single points that steer the search in the DFT code, 11 runs (97 atoms): 16 to 33 s each on one H100.", "search for sites and paths on the learned potential PET-OMat-S v1.0.0, corrected to the DFT points so far, 18 runs (97 atoms): 117 to 558 s each on 8 vCPUs (AMD EPYC, Intel Xeon).", "r²SCAN+rVV10 points that settle a minimum, and its search for lower states, in the DFT code, 9 runs (97 atoms): 43 to 99 s each on one H100.", "r²SCAN+rVV10 points that settle a saddle, and its search for lower states, in the DFT code, 5 runs (97 atoms): 59 to 350 s each on one H100.", "r²SCAN+rVV10 single point of a clean slab, with the search for lower states, in the DFT code (96 atoms): 610 s on 16 vCPUs (AMD EPYC).", "r²SCAN+rVV10 states of a free atom in the DFT code (1 atoms): 89 s on 8 vCPUs (AMD EPYC).", "r²SCAN+rVV10 single points for the adatom's vibrations in the DFT code, 6 runs (97 atoms): 63 to 85 s each on one H100.", "PBEsol relaxation of a bulk metal in the DFT code (1 atoms): 8 s on 8 vCPUs (AMD EPYC).", "PBEsol relaxation of a clean slab, 2 runs (96 atoms): 49 to 337 s each on 16 vCPUs (AMD EPYC).", "PBEsol single point of a clean slab, with the search for lower states, in the DFT code (96 atoms): 371 s on 16 vCPUs (AMD EPYC).", "PBEsol states of a free atom in the DFT code (1 atoms): 28 s on 8 vCPUs (AMD EPYC).", "PBEsol points that settle a minimum, and its search for lower states, in the DFT code, 8 runs (97 atoms): 33 to 46 s each on one H100.", "PBEsol points that settle a saddle, and its search for lower states, in the DFT code, 5 runs (97 atoms): 45 to 65 s each on one H100.", "PBEsol single points that steer the search in the DFT code, 3 runs (97 atoms): 13 to 34 s each on one H100.", "RPBE relaxation of a bulk metal in the DFT code (1 atoms): 8 s on 8 vCPUs (AMD EPYC).", "RPBE relaxation of a clean slab, 2 runs (96 atoms): 40 to 499 s each on 16 vCPUs (AMD EPYC).", "RPBE single point of a clean slab, with the search for lower states, in the DFT code (96 atoms): 484 s on 16 vCPUs (AMD EPYC).", "RPBE states of a free atom in the DFT code (1 atoms): 17 s on 8 vCPUs (AMD EPYC).", "RPBE points that settle a minimum, and its search for lower states, in the DFT code, 7 runs (97 atoms): 32 to 104 s each on one H100.", "RPBE points that settle a saddle, and its search for lower states, in the DFT code, 7 runs (97 atoms): 41 to 175 s each on one H100.", "RPBE single points that steer the search in the DFT code, 2 runs (97 atoms): 17 to 19 s each on one H100."]}